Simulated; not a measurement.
{"formula": "NdCuS2", "space_group": "P2_1/c", "property": "point defect", "of": {"defect": "interstitial Cu"}, "method": {"name": "DD-RSH-CAM supercell at one k-point, with the atoms held where r²SCAN left them after a search in PBEsol, and corrected for its size", "program": "VASP 6.6.1, with our DFT code for the band gap and the permittivities, our DFT code for the step to the valence-band top, and pydefect 0.10.1 for the correction", "known_error": "This sort of defect wasn't checked systematically, but donors' levels deeper than 0.1 eV were 0.4 eV from measured ones on average, and anion vacancies' 0.2 eV. Any check of this hybrid's levels against measurement, here or in the notes, used r²SCAN's step from the supercell's highest filled level to the valence-band top. None was repeated with the hybrid's own step, which is used here. That step is calculated in our DFT code, and is taken to be the same in VASP."}, "notes": ["Charges from +3 to −1 were calculated, in a supercell of 48 atoms whose images lie 9.7 Å apart. There, at one mean-value k-point, away from Γ, VASP relaxed twelve defect structures with PBEsol, and then, with r²SCAN, the best at each charge that the defect held. A relaxation stops, often at its first step in the second functional, once it is predicted to gain under 4 meV more in the first or 8 meV in the second, and that gain is counted. One that runs out of steps may have up to 50 meV left. The size correction (after Kumagai and Oba) uses a static permittivity of 16.0 to 19.3 by axis.", "Where Cu has a partly filled d or f shell, its levels are less sure, since its structures and spins come from semilocal functionals, and a hybrid too can misplace such a shell.", "Only its likeliest places were calculated, so a lower one may have been missed. Only the nearest neighbours are listed, so longer bonds may be left out.", "The remaining notes are on the crystal's structure and ground state.", "Nd is calculated as trivalent, with its 4f electrons held in the core, so their moment and levels are left out. Its PAW file is pslibrary's, regenerated with an added f projector that was set by agreement with VASP.", "r²SCAN puts Cu's and Ag's filled d levels too high, so such a compound's gap is typically 0.6 to 1.1 eV too narrow, and can close."], "caution": "The crystal's structure or ground state is in some doubt; see the notes after the results.", "values": {"host_band_gap_eV": 2.33, "stable_charges": [1, -1], "transition_levels": [{"charges": "+1/-1", "above_valence_band_eV": 2.17, "below_conduction_band_eV": 0.15}]}, "structure": {"cell": {"a": 6.522, "b": 7.19, "c": 6.863, "beta": 97.74}, "sites": [["Nd", "4e", 0.191, 0.0514, 0.3013], ["Cu", "4e", 0.4232, 0.6594, 0.4465], ["S", "4e", 0.0861, 0.7256, 0.4983], ["S", "4e", 0.4128, 0.1154, 0.7239]], "relaxed_in": "r²SCAN", "starting_structure": "a measured one from the Crystallography Open Database"}, "ground_state": {"method": "r²SCAN", "program": "our DFT code", "energy_above_hull_meV_per_atom": 0, "magnetic_order_without_4f_moments": "none"}, "notes_on_the_results": {"notes": ["VASP then ran DD-RSH-CAM on three of the defect's structures and on the perfect cell, with the atoms held. Those are the states that were stable in r²SCAN or might become so, with any other spin that lay lowest in PBEsol but that neither of the two could hold, and the hybrid hasn't tested any other charge. The valence-band top is the perfect cell's highest level, moved by DD-RSH-CAM's own step from its k-point to the true top, and the gap of 2.3 eV is DD-RSH-CAM's by our DFT code. The 4f electrons of Nd are held in the core, so any band edge, level or trapping that they would bring is left out. The step from the perfect cell's highest filled level to the valence-band top is 0.32 eV, by two DD-RSH-CAM runs in our DFT code on r²SCAN's structures: the perfect supercell at its one k-point, and the crystal's own cell on a k-mesh. Having only one k-point shifts that level, usually downwards through the exact exchange, and counting the step from it cancels that error. DD-RSH-CAM's share of exact exchange falls from 100% at short range to 12% at long range, which is the inverse of the crystal's electronic permittivity, and is half way between at 0.4 Å. In our tests DD-RSH-CAM gives Cu₂O its measured gap, but makes those of CuCl, CuBr and CuI 0.5 to 0.8 eV too wide.", "As the Fermi level rises through the gap, the defect's charge goes from +1 to −1. (+1/−1) lies 2.17 eV above the valence-band top and 0.15 eV below the conduction-band bottom. It takes more than one electron at once (negative U), and there the charge 0 lies 0.14 eV higher by a hydrogen-like estimate.", "Counting from the valence-band top, the study from r²SCAN's energies, in HSE06's gap of 2.1 eV, has (+1/−1) at 2.01 eV. That puts (+1/−1) 0.06 eV below HSE06's conduction-band bottom.", "At a charge of +1, it has 3 S at 2.20 to 2.24 Å and 1 Cu at 2.46 Å, and one Cu atom has moved 1.3 Å away from it. At a charge of −1, it has 3 S at 2.24 to 2.43 Å and 2 Cu at 2.35 to 2.46 Å.", "The remaining notes are on the crystal's structure and ground state.", "Learned potentials relaxed some other structures of this formula and put them higher, and DFT didn't calculate them, so one may still be lower."]}, "run_times": {"this_property": ["Our DFT code, r²SCAN DFPT permittivity and Born charges with their ground state (16 atoms, 90 k-points, 384-point k-mesh for the field's response in a reduced basis): 7.3 min on 16 vCPUs (AMD EPYC).", "Our DFT code, RPA@r²SCAN dielectric matrix at one q-point with its ground state (16 atoms, 2 k-points, 1,330 empty bands, 150 eV screening cutoff): 25 s on 16 vCPUs (AMD EPYC).", "Our DFT code, DD-RSH-CAM single point (16 atoms, 54 k-points): 5.4 min on 16 vCPUs (Intel Xeon).", "Our DFT code, DD-RSH-CAM's screened stand-in single point with band energies (16 atoms, 54 k-points, bands at 1 k-point): 2.2 min on 16 vCPUs (AMD EPYC).", "Our DFT code, r²SCAN single point (16 atoms, 36 k-points): 8 s on 4 vCPUs (AMD EPYC 9R45).", "Our DFT code, HSE06 single point with band energies (16 atoms, 54 k-points, bands at 1 k-point): 3.1 min on 16 vCPUs (AMD EPYC).", "Our DFT code, r²SCAN single point with band energies (16 atoms, 60 k-points, bands at 4 k-points): 22 s on 4 vCPUs (AMD EPYC).", "Our DFT code, r²SCAN DFPT Γ-point phonons, permittivity and Born charges with their ground state (16 atoms, 90 k-points, 384-point k-mesh for the field's response in a reduced basis): 13 min on 16 vCPUs (AMD EPYC).", "pydefect, finite-size charge corrections, 13 runs: 2 to 4 s each on 4 vCPUs (AMD EPYC), summing to 39 s.", "Our DFT code, DD-RSH-CAM single point of the perfect supercell for the step to the valence-band top (48 atoms, 1 k-point): 39 s on 16 vCPUs (Intel Xeon).", "Our DFT code, DD-RSH-CAM single point with band edges for the step to the valence-band top (16 atoms, 64 k-points): 73 s on 16 vCPUs (Intel Xeon).", "Its runs, timed or not, include those on the perfect crystal, and the semilocal search for the defect's structures."]}}